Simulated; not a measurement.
{"reaction": "BMe2(NEt2) → BMe2 + NEt2", "what": "Loss of NEt2 from (diethylamino)dimethylborane as a radical, in the gas", "ligands": {"Me": "methyl", "NEt2": "diethylamido"}, "about": "Each species is calculated as one uncharged molecule in vacuum, in its lowest form found, whatever its form in a real solid, liquid or vapour. Molecules are chosen to fill series, and some have never been made.", "series": ["Loss of NEt2 from MMe2(NEt2) as a radical, in the gas", "Loss of X from BMe2X as a radical, in the gas", "Loss of NEt2 from B(NEt2)Z2 as a radical, in the gas"], "method": {"program": "The DFT code, in Gaussian basis sets, with all electrons and scalar relativity (X2C).", "structures": "Shapes, conformers and spins were searched with the learned potential OrbMol-v2. The lowest few of each spin were then relaxed in PBE0-D3(BJ), which also gave the harmonic vibrations. That used x2c-TZVPPall on C and H, and the energies' basis on other atoms.", "energies": "Single points on those structures, each with a search for lower electronic states, in x2c-TZVPPall (quadruple zeta from K on) with added diffuse functions, and with no counterpoise correction. Open shells are unrestricted, and so is a singlet where that lowers it. Each species has the spin that is lowest in ωB97M-V, which is the main method. ωB97M(2) is a double hybrid.", "CCSD(T)": "On restricted Hartree–Fock orbitals, in x2c-TZVPPall, plus MP2's change on going to x2c-QZVPPall with added diffuse functions. Hf to Hg instead have cc-pwCVTZ-PP and cc-pwCVQZ-PP, with core potentials. The valence is correlated, with any shells just under it, and the rest is frozen. It isn't extrapolated to a complete basis.", "thermal_terms": "An ideal gas at 1 bar, of rigid rotors with PBE0-D3(BJ)'s unscaled harmonic vibrations. The entropy of modes under about 100 cm⁻¹ is damped by Grimme's formula. Only one conformer counts, so entropies and free energies of floppy molecules are rough. All the methods share these terms, and the spin–orbit shift.", "charges_and_bond_orders": "Intrinsic charges and spin populations come from the DFT code's own form of intrinsic atomic orbitals, and bond orders are Wiberg–Mayer indices in similar orbitals.", "spin_orbit_coupling": "Only degenerate radicals' first-order lowering is counted, from their PBE0 orbitals, or for a free atom from the DFT code's built-in PBE atom."}, "check_against_measurements": "This reaction counts as unchecked, as the check had too few cases like it. On 36 measured main-group bond enthalpies (nearly all to H, halogens or alkyls, and none of them to Ga or In), ωB97M-V is off by a mean of 10 kJ/mol (3.1%), and passes the marks that were set beforehand.", "check_of_the_search": "Of 139 random reactions that were searched again, with 2.5 times the effort and other random starts, 0 of 263 species and 2 of 32 saddles came out over 4 kJ/mol lower. The largest fall in a barrier was 41 kJ/mol (13%). The reaction enthalpies moved by a mean of 0.1 kJ/mol (0.04%). That leaves out 1 whose repeat hadn't ended.", "products_less_reactants": {"enthalpy_at_298_K_kJ_per_mol": {"ωB97M-V": 517.3, "PBE0-D3(BJ)": 493.4, "r²SCAN-D4": 473.0, "ωB97M(2)": 521.7, "CCSD(T)": 518.7}, "agreement": "The 5 values agree on its sign. They span 49 kJ/mol, or 9% of ωB97M-V's.", "its_parts_kJ_per_mol": {"ωB97M-V electronic energy": 539.9, "spin–orbit shift": 0.0, "PBE0-D3(BJ) zero-point energy": -27.2, "heating to 298 K": 4.5}, "PBE0-D3(BJ)_entropy_at_298_K_J_per_mol_K": 201, "ωB97M-V_Gibbs_energy_at_1_bar_kJ_per_mol": {"298 K": 457, "500 K": 416, "700 K": 374}, "D3(BJ)_dispersion's_part_of_PBE0's_value_kJ_per_mol": 16.8}, "the_broken_bond_in_PBE0-D3(BJ)": {"ligand": "NEt2", "distances_Å": {"B–N": 1.403}, "bond_order": 1.35, "relaxed_force_constant_N_per_m": 617, "ligand's_intrinsic_charge_e": 0.0, "ligand's_Bader_charge_e": -0.71, "electronic_energy_to_part_the_unrelaxed_fragments_kJ_per_mol": 540, "their_relaxation_afterwards_kJ_per_mol": {"the rest": -10, "the ligand": -15}}, "ceilings_on_the_rate": {"method": "A rough ceiling, as no path was searched: the equilibrium constant, times the rate at which the two products would rejoin if every collision of hard spheres 5 Å across did so, and at most kT/h. A barrier to rejoining, a change of spin or the need to line up makes the real rate lower, perhaps by powers of ten. It's the forward rate alone, in the high-pressure limit, so a small molecule at a reactor's pressure can be far slower, and a surface far faster. The rates aren't checked against measurements, and an error of 10 kJ/mol changes one 8-fold at 300 °C. The methods share their entropies, whose error can be tenfold too, and isn't in the spread.", "200 °C": {"log10_of_the_rate_per_s": {"ωB97M-V": -36.6, "PBE0-D3(BJ)": -34.0, "r²SCAN-D4": -31.7, "ωB97M(2)": -37.1, "CCSD(T)": -36.8}, "spread_across_methods_in_powers_of_ten": 5.4, "in_ωB97M-V": {"set_by": "the products' parting", "ΔH_kJ_per_mol": 517, "log10_of_the_prefactor_of_exp(−ΔH/RT)_per_s": 20.5}}, "300 °C": {"log10_of_the_rate_per_s": {"ωB97M-V": -26.7, "PBE0-D3(BJ)": -24.5, "r²SCAN-D4": -22.6, "ωB97M(2)": -27.1, "CCSD(T)": -26.8}, "spread_across_methods_in_powers_of_ten": 4.4, "in_ωB97M-V": {"set_by": "the products' parting", "ΔH_kJ_per_mol": 517, "log10_of_the_prefactor_of_exp(−ΔH/RT)_per_s": 20.4}}, "400 °C": {"log10_of_the_rate_per_s": {"ωB97M-V": -19.7, "PBE0-D3(BJ)": -17.8, "r²SCAN-D4": -16.2, "ωB97M(2)": -20.0, "CCSD(T)": -19.8}, "spread_across_methods_in_powers_of_ten": 3.8, "in_ωB97M-V": {"set_by": "the products' parting", "ΔH_kJ_per_mol": 516, "log10_of_the_prefactor_of_exp(−ΔH/RT)_per_s": 20.4}}}, "species": [{"species": "BMe2(NEt2)", "name": "(diethylamino)dimethylborane", "formula": "C6H16BN", "spin": "singlet", "starts_relaxed": {"by the learned potential": 32, "by DFT, until clearly higher": 2}, "in_PBE0-D3(BJ)": {"bonds_to_the_centre": [{"ligand": "Me", "count": 2, "distances_Å": {"B–C": 1.583}, "bond_order": 1.0, "relaxed_force_constant_N_per_m": 347, "ligand's_intrinsic_charge_e": -0.16}, {"ligand": "NEt2", "count": 1, "distances_Å": {"B–N": 1.403}, "bond_order": 1.35, "relaxed_force_constant_N_per_m": 617, "ligand's_intrinsic_charge_e": 0.0}], "angles_degrees": {"C–B–C": [118], "C–B–N": [121]}, "centre's_charge_e": {"intrinsic": 0.31, "Bader": 2.05}, "dipole_moment_D": 1.31, "highest_filled_level_eV": -6.83, "orbital_gap_eV": 6.63, "zero_point_energy_kJ_per_mol": 573.0, "entropy_at_298_K_J_per_mol_K": 427, "strongest_harmonic_infrared_bands_[cm⁻¹,km/mol]": [[1342, 96], [1533, 157], [3048, 75], [3126, 130], [3132, 70]], "atoms_Å": "B 0.000 0.000 0.000; C -0.399 0.858 1.269; H -1.142 0.310 1.861; H 0.461 1.001 1.929; H -0.824 1.840 1.057; C 1.173 -1.051 0.152; H 1.146 -1.894 -0.540; H 1.203 -1.454 1.168; H 2.136 -0.546 0.005; C -1.178 -1.826 -2.609; C -0.333 -0.577 -2.425; N -0.670 0.166 -1.222; C -1.771 1.097 -1.406; C -1.327 2.443 -1.953; H -1.015 -2.520 -1.783; H -2.242 -1.584 -2.637; H -0.925 -2.334 -3.541; H 0.723 -0.844 -2.395; H -0.455 0.082 -3.291; H -2.504 0.646 -2.084; H -2.285 1.235 -0.455; H -0.805 2.331 -2.905; H -0.645 2.931 -1.254; H -2.183 3.100 -2.115"}}, {"species": "BMe2", "name": "dimethylboron", "formula": "C2H6B", "spin": "doublet", "⟨S²⟩_in_ωB97M-V": 0.751, "starts_relaxed": {"by the learned potential": 16, "by DFT, until clearly higher": 1}, "in_PBE0-D3(BJ)": {"bonds_to_the_centre": [{"ligand": "Me", "count": 2, "distances_Å": {"B–C": 1.544}, "bond_order": 1.09, "relaxed_force_constant_N_per_m": 382, "ligand's_intrinsic_charge_e": -0.12}], "angles_degrees": {"C–B–C": [129]}, "centre's_charge_e": {"intrinsic": 0.25, "Bader": 1.37}, "centre's_intrinsic_spin_population": 0.91, "dipole_moment_D": 1.06, "highest_filled_level_eV": -4.94, "orbital_gap_eV": 4.09, "zero_point_energy_kJ_per_mol": 193.3, "entropy_at_298_K_J_per_mol_K": 291, "strongest_harmonic_infrared_bands_[cm⁻¹,km/mol]": [[1009, 20], [1174, 29], [1328, 125], [1450, 16], [3056, 39]], "atoms_Å": "B 0.000 0.000 0.000; C -0.591 -1.391 -0.316; H -1.678 -1.278 -0.183; H -0.285 -2.186 0.365; H -0.435 -1.714 -1.353; C 0.295 1.178 -0.953; H -0.325 1.179 -1.859; H 1.333 1.023 -1.287; H 0.269 2.165 -0.491"}}, {"species": "NEt2", "name": "diethylaminyl radical", "formula": "C4H10N", "smiles": "CC[N]CC", "spin": "doublet", "⟨S²⟩_in_ωB97M-V": 0.754}], "run_times": ["search over shapes, conformers and spins, with the learned potential OrbMol-v2, 3 runs (9 to 24 atoms): 27 to 123 s each on 4 vCPUs (AMD EPYC).", "PBE0-D3(BJ) relaxations and vibrations, in the DFT code (24 atoms): 97 s on 8 vCPUs (AMD EPYC).", "single points in four functionals, with PBE0's charges and bond orders, in the DFT code (24 atoms): 122 s on 8 vCPUs (AMD EPYC).", "PBE0-D3(BJ) relaxations and vibrations, in the DFT code, 2 runs (9 to 15 atoms): 48 to 55 s each on 4 vCPUs (AMD EPYC).", "single points in four functionals, with PBE0's charges and bond orders, in the DFT code, 2 runs (9 to 15 atoms): 56 to 64 s each on 4 vCPUs (AMD EPYC).", "CCSD(T) in a triple-zeta basis, and MP2 in a quadruple-zeta one, in the DFT code (24 atoms): 284 s on 32 vCPUs (AMD EPYC).", "CCSD(T) in a triple-zeta basis, and MP2 in a quadruple-zeta one, in the DFT code (9 atoms): 32 s on 8 vCPUs (AMD EPYC).", "CCSD(T) in a triple-zeta basis, and MP2 in a quadruple-zeta one, in the DFT code (15 atoms): 129 s on 16 vCPUs (AMD EPYC).", "PBE0-D3(BJ) single points of the two unrelaxed fragments, in the DFT code (9 atoms): 11 s on 8 vCPUs (AMD EPYC)."]}